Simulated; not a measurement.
{"formula": "Sn4TeSe3", "space_group": "Pm", "property": "surface energy and work function", "of": {"face": "(1 0 0)", "terminations": ["Sn, with TeSe at 1.69 Å beneath it as cut", "Sn, with 2 Se at 1.65 Å, Sn at 3.27 Å and Sn at 3.36 Å beneath it as cut"]}, "method": {"name": "r²SCAN+rVV10 on a slab", "program": "dft", "known_error": "In our r²SCAN tests, work functions were 0.2 eV too low on average and up to 0.7 (37 faces of 16 crystals), and five elements' mean surface energies within 21% of measurement; compounds' are untested."}, "notes": ["The surface stress is rough: in our test on one face of a metal, it went from 0.8 to 1.9 N/m with the mesh and the thickness.", "The cut parts a slightly buckled plane of atoms, and a face that ends in the whole plane can have very different values.", "The cut breaks 12.4 Sn–Se (2.92 to 3.25 Å) and 6.2 Sn–Te (3.07 Å) bonds per nm², for the two new faces together.", "The slab's two sides differ, so its energy and stress are their means, and any pair of numbers is in the order of the terminations.", "The slab is bare and stoichiometric. A learned potential (PET-OMat) chose its cut and starting positions, from which r²SCAN+rVV10 relaxed it, with its middle held. A reconstruction may have been missed, and no other thickness was tried.", "The values leave out spin–orbit coupling."], "caution": "Some of these results are doubtful; see the notes after them.", "values": {"mean_surface_energy_J_per_m2": 0.39, "work_function_eV": [3.99, 3.98], "mean_tensile_surface_stress_averaged_over_directions_N_per_m": 0.4, "outer_atoms_move_out_from_slab_middle_A": [{"Sn": -0.35}, {"Sn": -0.2}]}, "structure": {"cell": {"a": 7.427, "b": 4.283, "c": 7.551, "beta": 109.25}, "sites": [["Sn", "1a", 0, 0, 0], ["Sn", "1a", 0.4896, 0, 0.5107], ["Sn", "1b", 0.0229, 0.5, 0.5196], ["Sn", "1b", 0.5017, 0.5, 0.9975], ["Te", "1a", 0.7572, 0, 0.2783], ["Se", "1a", 0.2581, 0, 0.7799], ["Se", "1b", 0.2596, 0.5, 0.2904], ["Se", "1b", 0.7598, 0.5, 0.7889]], "relaxed_in": "r²SCAN+rVV10", "starting_structure": "a calculated one from the Alexandria database", "slab": {"atoms": 16, "thickness_A": 14.0, "surface_cell": {"a": 4.28, "b": 7.55, "gamma": 90.0}}}, "ground_state": {"method": "r²SCAN+rVV10", "program": "dft", "energy_above_hull_meV_per_atom": 41, "magnetic_order": "none"}, "notes_on_the_results": {"notes": ["The slab has a gap of 0.17 eV, at whose middle the Fermi level is taken.", "The atoms of so soft a crystal can stay where the learned potential left them, with forces under the limit, so the outer atoms' moves are unsure.", "Another cut of this face gives 0.38 J/m², as the mean of its two sides.", "The remaining notes are on the crystal's structure and ground state.", "Another structure of this formula, one from the Materials Project in space group Pm too but with its atoms arranged differently, lies 27 meV per atom below the crystal.", "The ground state's bands, in r²SCAN+rVV10, touch or overlap only slightly, and that functional can close a real gap."]}, "run_times": {"this_property": ["The learned potential PET-OMat, first guess at the structure, which DFT may not use (8 atoms): 9 s on 4 vCPUs (AMD EPYC).", "The learned potential PET-OMat, screening and relaxations of candidate slabs, 3 runs (at most 128 atoms): from 53 s (1 face) to 2.8 min (13 faces) on 16 vCPUs (AMD EPYC), summing to 4.6 min.", "r²SCAN+rVV10 relaxation in a fixed cell, 7 runs (cell with vacuum): from 24 s (16 atoms, 45 k-points, 6 steps) to 68 s (32 atoms, 25 k-points, 5 steps) on 16 vCPUs, summing to 5.6 min.", "r²SCAN+rVV10 single point, 11 runs: from 22 s (8 atoms, 1,001 k-points) to 92 s (24 atoms, 91 k-points, cell with vacuum) on 16 vCPUs, summing to 8.0 min.", "r²SCAN+rVV10 single point with band energies, 7 runs (cell with vacuum): from 34 s (16 atoms, 104 k-points, bands at 26 k-points) to 2.0 min (32 atoms, 56 k-points, bands at 16 k-points) on 16 vCPUs, summing to 7.5 min.", "Together these used 6.9 vCPU-hours.", "These runs were for 7 cuts of its faces together."]}}